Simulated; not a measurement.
{"formula": "As4Se2S3", "space_group": "C2/c", "property": "vacancy", "of": {"defect": "Se vacancy", "charge": 0}, "method": {"name": "r²SCAN+rVV10 supercell, relaxed in a fixed cell", "program": "dft", "known_error": "In 25 pure metals the vacancy's energy was 0.3 eV from the measured one on average and up to 1.1 eV off, and five vacancies other than O's in compounds with a gap were 0.2 to 1.1 eV too low; no alloy or metallic compound was checked, and of magnetic compounds only two oxides, whose O vacancies were 0.3 and 0.9 eV too high."}, "notes": ["Only the neutral defect was calculated, though in a crystal with a gap a charged one may cost less."], "caution": "The crystal's structure or ground state is in some doubt; see the notes after the results.", "values": {"formation_energy_with_its_atom_put_in_its_element_eV": null, "element_as": null, "change_of_net_moment_muB": null}, "structure": {"cell": {"a": 9.996, "b": 11.161, "c": 8.758, "beta": 109.2}, "sites": [["As", "8f", 0.1029, 0.0693, 0.1504], ["As", "8f", 0.1064, 0.4435, 0.4834], ["Se", "8f", 0.1782, 0.3725, 0.9019], ["S", "4e", 0, 0.3389, 0.25], ["S", "8f", 0.0788, 0.1266, 0.5742]], "relaxed_in": "r²SCAN+rVV10", "starting_structure": "a calculated one from the Alexandria database"}, "ground_state": {"method": "r²SCAN+rVV10", "program": "dft", "energy_above_hull_meV_per_atom": 93, "magnetic_order": "none"}, "notes_on_the_results": {"notes": ["Its energy isn't settled. Of the 53 atoms over 5.2 Å away, it moves 18 by more than the 0.5 Å that is allowed. The largest such move is Se's 1.57 Å, so the supercell may be too small for it, or the crystal unstable. The crystal itself has a lower form, into which the defect lets it relax. With the atom put back, the supercell of 72 atoms relaxes to 4 meV per atom under the crystal, or 0.26 eV in all. There Se has moved furthest, by 1.35 Å, and to within 0.1 Å the space group is P1. In a supercell of 72 atoms that repeats every 11.2 Å, the calculation gave 0.50 eV for the vacancy, against trigonal Se (space group P3_121). The vacancy is set against the supercell relaxed without it, which lies 0.26 eV under the undistorted crystal. A lone vacancy's energy in this crystal may be very different, so nothing here counts as a value. A learned potential (PET-OMat) gave DFT its first guess.", "The remaining notes are on the crystal's structure and ground state.", "At its size, the gap in r²SCAN+rVV10 is typically 20 to 40% too narrow, by our tests, and can be under half the real one."]}, "run_times": {"this_property": ["The learned potential PET-OMat, relaxations of a supercell with a vacancy (71 atoms, 1 defect position): 81 s on 16 vCPUs (AMD EPYC).", "r²SCAN+rVV10 relaxation in a fixed cell, 3 runs (9 k-points): from 3.4 min (71 atoms, 15 steps) to 5.1 min (71 atoms, 17 steps) on 16 vCPUs (AMD EPYC), summing to 12 min.", "r²SCAN+rVV10 single point, 9 runs: from 29 s (18 atoms, 120 k-points) to 2.1 min (71 atoms, 30 k-points) on 16 vCPUs (AMD EPYC), summing to 13 min.", "r²SCAN+rVV10 single point (18 atoms, 36 k-points): 19 s on 4 vCPUs (AMD EPYC).", "Together these used 7.0 vCPU-hours.", "Its runs, timed or not, include those on the perfect crystal, but not any shared ones behind its element's energy."]}}